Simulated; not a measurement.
{"property": "hyperfine couplings of a paramagnetic defect, as ESR and ENDOR would see them", "host": "4H-SiC", "formula": "SiC", "defect": "an interstitial Fe", "symbol": "Fe_i", "charge": 1, "spin_S": "3/2", "method": "Every coupling is calculated by DFT, and not measured, in the plane-wave PAW program VASP 6.6.1 (a patched build), with the tensors as in Szász, Hornos, Marsman and Gali (Phys. Rev. B 88, 075202). Each is under its method's name: the screened hybrid HSE06; DD-PBE0, an unscreened hybrid with a share of 1/ε∞ = 0.151 of exact exchange (with ε∞ from r²SCAN in our DFT code); the meta-GGA r²SCAN; or the GGA PBEsol. With less exact exchange a trapped carrier tends to spread further. The cell has 160 sites, on r²SCAN's lattice from our DFT code, with the Γ point alone, a cutoff of 400 eV and the PAW files C, Fe_pv and Si_GW. The starting structure and the spin came from an earlier search over sites, shapes and spins, in r²SCAN and HSE06 in our DFT code. HSE06 relaxed it at that spin, aiming at forces under 0.05 eV/Å. Each method was then made self-consistent at that one structure and spin, from HSE06's orbitals. To show the one k-point's error, which is probably smaller in the hybrids, PBEsol was also run on a 2×2×2 Monkhorst–Pack mesh. The contact term includes VASP's perturbative term for the core's polarisation at C and Fe, which VASP finds with a GGA's potential in every method. It leaves out the frozen core's polarisation at Si. No zero-field splitting is given, since this method can't give one for spins on heavier atoms or on separate anions. The calculation is scalar-relativistic, with no spin–orbit coupling, and so has no g shift and no orbital term. It has no vibrations either. Nuclear spins, moments and abundances are from EasySpin's table, after Stone (IAEA INDC(NDS)-0658 and 0650).", "lab_check": "For transition-metal guests' own nuclei, the method missed its check against 28 measured couplings: HSE06's median error in a coupling's size was 39%, with 8 within 30%. DD-PBE0's was 39%, r²SCAN's 51% and PBEsol's 48%. Even the 16 d³ and d⁵ ions of V to Fe, which have little orbital moment, were all too small in size in HSE06, by 30 to 57%. The 5 d⁷ and d⁸ ions of Co, Ni and Cu, whose orbital term is left out, were all too large, by 15 to 216%. For nuclei other than transition-metal guests' own, the method passed its check against 73 measured couplings of 45 centres: HSE06's median error in a coupling's size was 7%, with 65 within 30%. DD-PBE0's was 7%, r²SCAN's 10% and PBEsol's 19%. HSE06's median error in 16 measured quadrupole couplings' sizes was 8%, and 58 of 71 centres had the point group of their source's model. Signs weren't checked, and many of the measured values were read from abstracts or from others' tables. Another 8 measured centres have no finished calculation.", "known_error": "In tests in HSE06 on a few centres, the largest coupling of the atom with the most spin changed by up to 7% in a cell twice as large (5 centres, in SiC, AlN, Si₃N₄ and HfO₂), by up to 3% with a higher cutoff and finer grids (9 centres), and by under 1% when relaxed further (10). In the first two of those tests, weaker couplings changed by up to 11% and 6%. All of those were at the Γ point. For five more centres in smaller cells of InGaZnO₄, In₂O₃ and ZnO, three of them at a mean-value point, the higher cutoff and finer grids changed none by over 4%. In narrower gaps the spin reaches further, and the errors are larger: for Se⁺ in Si, in PBEsol, 512 sites on a mesh changed the nearest Si's coupling by about 20%, and a weaker one by over a factor of two. Each PAW file was tested on a few small radicals or free ions, against all-electron X2C in PySCF in the same functional, with the coupling's operator by our own code. Each isotope below has VASP's error in a for the worst test with s-like spin, and for the worst with pure p or d spin, whose a comes from polarisation alone, where there was such a test. Those errors are percentages of the all-electron HSE06 value, and a positive one lies on the side away from zero. With p or d spin, much of r²SCAN's and PBEsol's difference from HSE06 in a is this error in the core's treatment, so b and the atoms' spins compare the functionals more fairly. The field gradients weren't tested in that way. Quadrupole couplings of B, Zn, Ga, Ge and In may be somewhat off. Searching 47 defects again, with three times the random moves, found a state that was over 0.1 eV lower at 5 of their 154 stable charges (3%), all in oxides.", "definitions": "Couplings are for H = S·A·I, with the state's whole spin S, and include the sign of the isotope's magnetic moment. The isotropic part a is the contact term. The axial part b is half of the dipolar principal value of largest size, so an axial tensor has a + 2b along its axis and a − b across it. At g = 2, 28.0 MHz splits a line by 1 mT. Vzz is the electric field gradient's principal value of largest size, and η is |Vxx − Vyy|/|Vzz|. In the methods other than HSE06, b and Vzz are from the principal values whose axes lie nearest to HSE06's. An atom's spin is the net spin, in electrons, of all the space that is nearer to it than to any other atom, so a vacancy's is shared among its neighbours. The parts by angular momentum are those within its PAW sphere, which misses much of a diffuse orbital and can take in some of a neighbour's. Places are in Å from the defect's middle. They and the axes are in the Cartesian frame of the primitive cell below. A small v is a vacancy.", "notes": ["Spin lies in the d shell of Fe. Except in high-spin d⁵ and octahedral d³, the missing orbital term can change its couplings by up to a factor of three, or even their sign.", "A list of an atom's neighbours stops at twelve, so more can lie within its range of lengths."], "structure_in_HSE06": {"in_words": "One Fe lies between the sites, with 6 C at 2.08 to 2.37 Å and 6 Si at 2.15 to 2.48 Å.", "atoms_as_element_x_y_z_spin": ["Fe 0.00 0.00 0.00 2.60", "C 1.57 0.91 1.03 0.03", "C -0.01 -1.82 1.03 0.03", "C -1.58 0.91 1.03 0.03", "Si -0.01 -1.92 -0.98 0.01", "Si 1.66 0.96 -0.98 0.01", "Si -1.67 0.96 -0.98 0.01", "C 1.55 -0.90 -1.54 0.03", "C 0.00 1.79 -1.54 0.03", "C -1.56 -0.90 -1.54 0.03", "Si 1.59 -0.92 1.66 0.00", "Si 0.00 1.84 1.66 0.00", "Si -1.60 -0.92 1.67 0.00"]}, "spin_on_all_atoms_by_element": {"HSE06": {"C": 0.26, "Fe": 2.6, "Si": 0.14}, "DD-PBE0": {"C": 0.32, "Fe": 2.5, "Si": 0.17}, "r²SCAN": {"C": 0.35, "Fe": 2.48, "Si": 0.17}, "PBEsol": {"C": 0.48, "Fe": 2.26, "Si": 0.26}, "PBEsol on the mesh": {"C": 0.48, "Fe": 2.27, "Si": 0.26}}, "isotopes": {"⁵⁷Fe": {"I": "1/2", "γ/2π_MHz/T": 1.379, "natural_abundance_percent": 2.119, "tests_on_radicals": {"with pure d spin": {"all_electron_a_in_HSE06_MHz": -40.0, "VASP's_error_percent": {"HSE06": -3, "r²SCAN": 23, "PBEsol": 2}}}}, "¹³C": {"I": "1/2", "γ/2π_MHz/T": 10.708, "natural_abundance_percent": 1.07, "tests_on_radicals": {"with s-like spin": {"all_electron_a_in_HSE06_MHz": 288, "VASP's_error_percent": {"HSE06": 1, "r²SCAN": 9, "PBEsol": 5}}, "with pure p spin": {"all_electron_a_in_HSE06_MHz": 83.2, "VASP's_error_percent": {"HSE06": 5, "r²SCAN": 40, "PBEsol": 19}}, "VASP's_error_in_b_in_HSE06_percent": 3}}, "²⁹Si": {"I": "1/2", "γ/2π_MHz/T": -8.465, "natural_abundance_percent": 4.6832, "tests_on_radicals": {"with s-like spin": {"all_electron_a_in_HSE06_MHz": -416, "VASP's_error_percent": {"HSE06": 1, "r²SCAN": -5, "PBEsol": 2}}, "with pure p spin": {"all_electron_a_in_HSE06_MHz": -145, "VASP's_error_percent": {"HSE06": 3, "r²SCAN": -15, "PBEsol": 8}}, "VASP's_error_in_b_in_HSE06_percent": -1}}}, "about_the_shells": "No symmetry was imposed on the runs. The approximate point group has those of the crystal's operations that keep the nearby atoms within 0.07 Å (0.2 Å in a flexible network, if its bonds match), and the main spins and their couplings within 15%, in HSE06 or on a mesh if one was run. Spins and tensors are averaged over it, since the supercell and its k-point often have less symmetry than the defect. Where they split like nuclei by more than that, the group found is too low. A shell is the nuclei of one element that lie about as far from the defect's middle and whose principal values match within about 5% of the largest, by symmetry or by chance. Its values are their mean, and its place, neighbours and axis are those of one of them. Only the defect's own atoms, those with the most spin and the most strongly coupled are given, and none that lies nearly as close to the defect's image in the next cell. The values are for one frozen structure, whose spin can be gathered on fewer atoms than ESR finds. A real centre that hops or tunnels between like distortions shows their average, and one on another of the host's sites may differ.", "approximate_point_group": "C3v", "shells": [{"nucleus": "⁵⁷Fe", "count": 1, "role": "the defect's own and the one with the most spin in HSE06", "place_Å": "0.00 0.00 0.00", "neighbours": "6 C at 2.08 to 2.37 Å and 6 Si at 2.15 to 2.48 Å", "spin_on_each_atom": {"HSE06": 2.599, "DD-PBE0": 2.505, "r²SCAN": 2.482, "PBEsol": 2.26, "PBEsol on the mesh": 2.266}, "spin_in_its_sphere_in_HSE06": {"s": 0.011, "p": 0.022, "d": 2.542}, "isotropic_a_MHz": {"HSE06": -15.7, "DD-PBE0": -14.7, "r²SCAN": -12.7, "PBEsol": -12.5, "PBEsol on the mesh": -12.5}, "core's_part_of_a_in_HSE06_MHz": -27.3, "axial_b_MHz": {"HSE06": 3.26, "DD-PBE0": 3.31, "r²SCAN": 2.88, "PBEsol": 3.33, "PBEsol on the mesh": 3.31}, "principal_values_in_HSE06_MHz": [-19.0, -19.0, -9.17], "axis_of_b_in_HSE06": "0.00 0.00 1.00"}, {"nucleus": "¹³C", "count": 3, "place_Å": "0.00 1.79 -1.54", "from_the_nearest_atom_with_the_most_spin_Å": 2.36, "neighbours": "4 Si at 1.89 to 1.94 Å and 1 Fe at 2.36 Å", "spin_on_each_atom": {"HSE06": 0.034, "DD-PBE0": 0.039, "r²SCAN": 0.041, "PBEsol": 0.051, "PBEsol on the mesh": 0.052}, "spin_in_its_sphere_in_HSE06": {"s": 0.006, "p": 0.016}, "isotropic_a_MHz": {"HSE06": 12.8, "DD-PBE0": 12.9, "r²SCAN": 13.7, "PBEsol": 12.4, "PBEsol on the mesh": 12.5}, "core's_part_of_a_in_HSE06_MHz": -0.82, "axial_b_MHz": {"HSE06": 2.26, "DD-PBE0": 2.35, "r²SCAN": 2.42, "PBEsol": 2.52, "PBEsol on the mesh": 2.54}, "principal_values_in_HSE06_MHz": [17.3, 10.6, 10.5], "axis_of_b_in_HSE06": "0.00 0.76 -0.65"}, {"nucleus": "²⁹Si", "count": 3, "place_Å": "3.10 1.79 1.63", "from_the_nearest_atom_with_the_most_spin_Å": 3.93, "neighbours": "4 C at 1.86 to 1.88 Å", "spin_on_each_atom": {"HSE06": 0.014, "DD-PBE0": 0.016, "r²SCAN": 0.017, "PBEsol": 0.019, "PBEsol on the mesh": 0.018}, "spin_in_its_sphere_in_HSE06": {"s": 0.004, "p": 0.008, "d": 0.001}, "isotropic_a_MHz": {"HSE06": -10.9, "DD-PBE0": -11.3, "r²SCAN": -12.5, "PBEsol": -11.6, "PBEsol on the mesh": -12.0}, "axial_b_MHz": {"HSE06": -1.2, "DD-PBE0": -1.29, "r²SCAN": -1.37, "PBEsol": -1.45, "PBEsol on the mesh": -1.4}, "principal_values_in_HSE06_MHz": [-13.3, -9.67, -9.65], "axis_of_b_in_HSE06": "0.84 0.48 0.24"}, {"nucleus": "²⁹Si", "count": 3, "place_Å": "-0.01 -1.92 -0.98", "from_the_nearest_atom_with_the_most_spin_Å": 2.15, "neighbours": "4 C at 1.81 to 2.01 Å and 1 Fe at 2.15 Å", "spin_on_each_atom": {"HSE06": 0.009, "DD-PBE0": 0.014, "r²SCAN": 0.011, "PBEsol": 0.024, "PBEsol on the mesh": 0.024}, "spin_in_its_sphere_in_HSE06": {"s": -0.003, "p": 0.008, "d": -0.004}, "isotropic_a_MHz": {"HSE06": 7.68, "DD-PBE0": 7.62, "r²SCAN": 6.05, "PBEsol": 7.42, "PBEsol on the mesh": 7.17}, "axial_b_MHz": {"HSE06": -0.57, "DD-PBE0": -0.67, "r²SCAN": -0.77, "PBEsol": -0.92, "PBEsol on the mesh": -0.96}, "principal_values_in_HSE06_MHz": [8.55, 7.94, 6.54], "axis_of_b_in_HSE06": "0.00 -0.12 0.99"}, {"nucleus": "¹³C", "count": 3, "place_Å": "-0.01 -1.82 1.03", "from_the_nearest_atom_with_the_most_spin_Å": 2.09, "neighbours": "4 Si at 1.86 to 2.01 Å and 1 Fe at 2.09 Å", "spin_on_each_atom": {"HSE06": 0.035, "DD-PBE0": 0.044, "r²SCAN": 0.049, "PBEsol": 0.066, "PBEsol on the mesh": 0.064}, "spin_in_its_sphere_in_HSE06": {"s": 0.002, "p": 0.014}, "isotropic_a_MHz": {"HSE06": 4.67, "DD-PBE0": 4.68, "r²SCAN": 6.56, "PBEsol": 4.47, "PBEsol on the mesh": 4.6}, "core's_part_of_a_in_HSE06_MHz": -0.96, "axial_b_MHz": {"HSE06": 1.4, "DD-PBE0": 1.4, "r²SCAN": 1.44, "PBEsol": 1.4, "PBEsol on the mesh": 1.41}, "principal_values_in_HSE06_MHz": [7.48, 4.5, 2.03]}, {"nucleus": "²⁹Si", "count": 3, "place_Å": "-1.54 -0.89 -3.44", "from_the_nearest_atom_with_the_most_spin_Å": 3.87, "neighbours": "4 C at 1.88 to 1.90 Å", "spin_on_each_atom": {"HSE06": 0.01, "DD-PBE0": 0.011, "r²SCAN": 0.011, "PBEsol": 0.013, "PBEsol on the mesh": 0.013}, "spin_in_its_sphere_in_HSE06": {"s": 0.002, "p": 0.003, "d": 0.001}, "isotropic_a_MHz": {"HSE06": -5.5, "DD-PBE0": -6.03, "r²SCAN": -6.48, "PBEsol": -7.33, "PBEsol on the mesh": -6.58}, "axial_b_MHz": {"HSE06": -0.56, "DD-PBE0": -0.59, "r²SCAN": -0.61, "PBEsol": -0.61, "PBEsol on the mesh": -0.63}, "principal_values_in_HSE06_MHz": [-6.63, -5.08, -4.79], "axis_of_b_in_HSE06": "-0.09 -0.05 0.99"}, {"nucleus": "²⁹Si", "count": 3, "place_Å": "0.00 1.84 1.66", "from_the_nearest_atom_with_the_most_spin_Å": 2.48, "neighbours": "4 C at 1.86 to 1.94 Å and 1 Fe at 2.48 Å", "spin_on_each_atom": {"HSE06": 0.003, "DD-PBE0": 0.004, "r²SCAN": 0.004, "PBEsol": 0.007, "PBEsol on the mesh": 0.007}, "spin_in_its_sphere_in_HSE06": {"s": 0.001, "p": 0.004, "d": -0.001}, "isotropic_a_MHz": {"HSE06": -4.72, "DD-PBE0": -4.98, "r²SCAN": -5.23, "PBEsol": -6.0, "PBEsol on the mesh": -5.5}, "axial_b_MHz": {"HSE06": 0.71, "DD-PBE0": 0.71, "r²SCAN": 0.66, "PBEsol": 0.71, "PBEsol on the mesh": 0.7}, "principal_values_in_HSE06_MHz": [-6.07, -4.78, -3.31]}, {"nucleus": "¹³C", "count": 3, "place_Å": "3.08 1.78 3.51", "from_the_nearest_atom_with_the_most_spin_Å": 4.99, "neighbours": "4 Si at 1.88 to 1.89 Å", "spin_on_each_atom": {"HSE06": 0.003, "DD-PBE0": 0.004, "r²SCAN": 0.004, "PBEsol": 0.007, "PBEsol on the mesh": 0.007}, "spin_in_its_sphere_in_HSE06": {"p": 0.001}, "isotropic_a_MHz": {"HSE06": 1.09, "DD-PBE0": 1.21, "r²SCAN": 1.38, "PBEsol": 1.38, "PBEsol on the mesh": 1.29}, "core's_part_of_a_in_HSE06_MHz": -0.07, "axial_b_MHz": {"HSE06": 0.24, "DD-PBE0": 0.27, "r²SCAN": 0.29, "PBEsol": 0.35, "PBEsol on the mesh": 0.36}, "principal_values_in_HSE06_MHz": [1.58, 0.86, 0.83], "axis_of_b_in_HSE06": "0.55 0.32 0.77"}], "agreement_between_methods": {"about": "Each is against HSE06. The overlap is 1 − Σ|s − s′|/Σ(|s| + |s′|) over all atoms, and is 1 where their spins are the same. The counts and the mean are over the shells above that have a principal value of 5 MHz or more in HSE06, and the mean is of the changes' sizes, in the principal value whose axis lies nearest to that of HSE06's largest.", "DD-PBE0": {"overlap_of_the_atoms'_spins": 0.97, "shells_with_the_same_sign_of_a": "7 of 7", "same_strongest_shell": true, "mean_change_in_the_largest_principal_value_percent": 3}, "r²SCAN": {"overlap_of_the_atoms'_spins": 0.96, "shells_with_the_same_sign_of_a": "7 of 7", "same_strongest_shell": false, "mean_change_in_the_largest_principal_value_percent": 14}, "PBEsol": {"overlap_of_the_atoms'_spins": 0.89, "shells_with_the_same_sign_of_a": "7 of 7", "same_strongest_shell": false, "mean_change_in_the_largest_principal_value_percent": 12}}, "host_crystal": {"space_group": "P6_3mc", "primitive_cell_Å": ["3.0779 0.0000 0.0000", "-1.5390 2.6655 0.0000", "0.0000 0.0000 10.0772"], "supercell_matrix": [[0, 4, 0], [2, -1, -1], [-5, -2, 0]], "nearest_image_Å": 12.3}, "run_times": ["a rough start in PBEsol or PBEsol+U, an HSE06 relaxation, and the couplings in HSE06 and then in the three other methods, and in PBEsol on a mesh, in VASP (161 atoms): 3,257 s on 16 vCPUs (AMD EPYC)."]}